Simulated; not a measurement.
{"formula": "K2SmMoO4(PO4)", "space_group": "Ibca", "property": "phonon spectrum", "method": {"name": "harmonic phonons by finite displacements in r²SCAN", "program": "Our DFT code for the forces and phonopy 4.13 for the interpolation, with our own scripts for the force constants and sums", "known_error": "In our tests of r²SCAN on insulators without moments, the highest optical frequency at Γ, without any longitudinal shift, was typically 1.3% from the measured one (91 crystals) and the entropy at 298 K 1.2% (62), with nine in ten within about 6 and 4%, but one soft polar mode was 30% too low."}, "notes": ["The force constants are from frozen waves at 5 distinct wavevectors, on a superlattice that is at least 14 Å across.", "The LO–TO splitting is from Born charges and ε∞ found by perturbation theory in our DFT code with r²SCAN.", "The sums over the modes are given whether or not the crystal survives to each temperature, and leave out anharmonicity and thermal expansion.", "The sums also lack the part of the 4f electrons that are held in the core.", "An instability between the calculated wavevectors could be missed, as could a weak one to a uniform strain.", "The Debye temperature is that of a Debye spectrum with the same mean frequency, and can lie far from the usual one, which rests on the sound waves.", "The dispersion's lines are in the reciprocal axes of the conventional cell, and run from Γ up to the wave that doubles the primitive cell. A point with * is interpolated, which is least sure for the lowest branches, and can make a real mode imaginary. At ζ = 0 the longitudinal modes have their shift for that direction. Only the lowest and the highest modes are listed, and … stands for the rest.", "Wavevectors q are in the reciprocal axes of the conventional cell.", "Our tests of these vibrations against measurement had no crystal with a partly filled 4f shell in the core.", "The remaining notes are on the crystal's structure and ground state.", "Sm is calculated as trivalent, with its 4f electrons held in the core, so their moment and levels are left out. Its PAW file is pslibrary's, regenerated with an added f projector that was set by agreement with VASP.", "Sm's empty 4f level may really lie below the conduction band, and narrow the gap.", "The gap in r²SCAN is usually too narrow, unless a real 4f level lies inside it."], "caution": "Some of these results are doubtful; see the notes after them.", "values": {"has_imaginary_modes": null, "highest_frequency_cm-1": 1142, "optical_frequencies_at_gamma_cm-1": [44, 46, 50, 51, 55, 56, 60, 61, 64, 71, 72, 73, 73, 75, 78, 78, 80, 80, 81, 81, 83, 90, 93, 96, 97, 97, 102, 102, 104, 105, 108, 109, 113, 120, 123, 124, 124, 129, 129, 132, 133, 145, 146, 150, 154, 154, 154, 156, 157, 159, 165, 166, 167, 168, 169, 172, 178, 179, 180, 182, 186, 186, 189, 193, 197, 198, 199, 199, 208, 236, 243, 248, 256, 260, 267, 273, 274, 301, 303, 308, 314, 315, 316, 316, 317, 324, 327, 329, 330, 330, 331, 333, 346, 346, 351, 353, 354, 355, 361, 363, 369, 372, 382, 390, 398, 481, 489, 495, 523, 523, 531, 544, 546, 557, 564, 576, 586, 612, 623, 631, 645, 788, 789, 817, 820, 821, 831, 847, 854, 867, 868, 870, 906, 918, 919, 920, 920, 955, 961, 964, 964, 967, 969, 992, 1002, 1058, 1059, 1063, 1073, 1078, 1085, 1088, 1139], "frequencies_at_zone_boundary_cm-1": {"q = (0, 0, 1)": [16, 25, 32, 43, 43, 47, 54, 54, 59, 61, 69, 69, 72, 72, 73, 74, 77, 78, 79, 82, 86, 89, 90, 93, 93, 94, 97, 99, 100, 100, 101, 104, 110, 111, 113, 114, 115, 115, 117, 118, 120, 120, 122, 131, 137, 141, 141, 145, 145, 148, 154, 155, 165, 167, 167, 172, 172, 175, 176, 177, 179, 181, 185, 189, 191, 199, 199, 200, 202, 205, 206, 211, 236, 244, 248, 256, 262, 266, 274, 280, 301, 303, 308, 312, 316, 318, 318, 320, 326, 327, 328, 331, 333, 333, 336, 340, 347, 349, 350, 354, 359, 360, 366, 372, 374, 376, 389, 397, 480, 490, 495, 523, 523, 532, 543, 544, 557, 570, 576, 586, 612, 623, 634, 645, 788, 790, 818, 818, 831, 843, 853, 863, 867, 868, 884, 912, 918, 919, 920, 923, 955, 961, 964, 964, 967, 969, 992, 1002, 1058, 1059, 1065, 1073, 1078, 1081, 1108, 1142], "q = (0, 1/2, 1/2)": [32, 32, 38, 38, 52, 52, 55, 55, 61, 61, 64, 64, 71, 71, 76, 76, 80, 80, 82, 82, 88, 88, 90, 90, 91, 91, 97, 97, 100, 100, 104, 104, 108, 108, 113, 113, 116, 116, 120, 120, 123, 123, 131, 131, 140, 140, 145, 145, 151, 151, 157, 157, 160, 160, 166, 166, 171, 171, 174, 174, 180, 180, 187, 187, 189, 189, 191, 191, 199, 199, 210, 210, 240, 240, 262, 262, 268, 268, 288, 288, 303, 303, 311, 311, 315, 315, 317, 317, 325, 325, 330, 330, 331, 331, 343, 343, 348, 348, 354, 354, 358, 358, 366, 366, 378, 378, 394, 394, 483, 483, 508, 508, 527, 527, 545, 545, 561, 561, 582, 582, 625, 625, 636, 636, 789, 789, 819, 819, 833, 833, 853, 853, 864, 864, 900, 900, 919, 919, 920, 920, 959, 959, 962, 962, 969, 969, 997, 997, 1059, 1059, 1067, 1067, 1090, 1090, 1127, 1127], "q = (1/2, 0, 1/2)": [41, 41, 46, 46, 51, 51, 59, 59, 68, 68, 68, 68, 72, 72, 76, 76, 80, 80, 81, 81, 82, 82, 85, 85, 96, 96, 99, 99, 102, 102, 107, 107, 114, 114, 116, 116, 129, 129, 130, 130, 133, 133, 138, 138, 145, 145, 148, 148, 151, 151, 154, 154, 166, 166, 168, 168, 172, 172, 176, 176, 183, 183, 186, 186, 192, 192, 197, 197, 205, 205, 208, 208, 239, 239, 255, 255, 260, 260, 270, 270, 312, 312, 314, 314, 317, 317, 319, 319, 323, 323, 327, 327, 334, 334, 338, 338, 344, 344, 345, 345, 371, 371, 373, 373, 377, 377, 380, 380, 485, 485, 508, 508, 541, 541, 542, 542, 568, 568, 569, 569, 618, 618, 637, 637, 807, 807, 812, 812, 839, 839, 850, 850, 860, 860, 888, 888, 918, 918, 920, 920, 959, 959, 962, 962, 997, 997, 1030, 1030, 1064, 1064, 1070, 1070, 1072, 1072, 1100, 1100], "q = (1/2, 1/2, 0)": [42, 42, 45, 45, 56, 56, 57, 57, 65, 65, 67, 67, 73, 73, 79, 79, 82, 82, 85, 85, 86, 86, 90, 90, 95, 95, 100, 100, 103, 103, 107, 107, 112, 112, 115, 115, 120, 120, 134, 134, 134, 134, 139, 139, 142, 142, 146, 146, 150, 150, 155, 155, 162, 162, 168, 168, 171, 171, 178, 178, 186, 186, 188, 188, 193, 193, 194, 194, 198, 198, 202, 202, 248, 248, 248, 248, 267, 267, 269, 269, 313, 313, 314, 314, 317, 317, 318, 318, 324, 324, 327, 327, 334, 334, 338, 338, 344, 344, 345, 345, 371, 371, 373, 373, 378, 378, 379, 379, 495, 495, 495, 495, 541, 541, 541, 541, 568, 568, 569, 569, 629, 629, 629, 629, 804, 804, 817, 817, 835, 835, 844, 844, 878, 878, 878, 878, 919, 919, 919, 919, 961, 961, 961, 961, 1008, 1008, 1008, 1008, 1070, 1070, 1071, 1071, 1088, 1088, 1089, 1089]}, "dispersion_cm-1": {"(ζ, 0, 0)": {"ζ = 0": [0, 0, 0, 44, 49, 50, 51, 55, 60, 60, 61, 64, 71, 72, 73, 74, 75, "…", 1073, 1078, 1085, 1088, 1139], "ζ = 1/2*": [39, 42, 43, 48, 52, 52, 55, 59, 64, 65, 69, 70, 73, 73, 76, "…", 1071, 1071, 1074, 1099, 1100], "ζ = 1": [16, 25, 32, 43, 43, 47, 54, 54, 59, 61, 69, 69, 72, 73, 73, 74, 77, "…", 1073, 1078, 1081, 1108, 1142]}, "(0, ζ, 0)": {"ζ = 0": [0, 0, 0, 44, 46, 51, 51, 55, 56, 61, 62, 64, 71, 72, 73, 73, 75, "…", 1078, 1085, 1088, 1122, 1139], "ζ = 1/2*": [25, 28, 37, 48, 50, 55, 55, 55, 57, 60, 66, 67, 71, 72, 74, 77, "…", 1070, 1084, 1094, 1121, 1134], "ζ = 1": [16, 25, 32, 43, 43, 47, 54, 54, 59, 61, 69, 69, 72, 73, 73, 74, 77, "…", 1073, 1078, 1081, 1108, 1142]}, "(0, 0, ζ)": {"ζ = 0": [0, 0, 0, 44, 46, 50, 51, 55, 56, 60, 61, 64, 72, 72, 73, 73, 75, "…", 1073, 1078, 1085, 1108, 1139], "ζ = 1/2*": [11, 16, 36, 40, 45, 46, 50, 51, 60, 61, 63, 70, 72, 72, 73, "…", 1073, 1078, 1083, 1108, 1140], "ζ = 1": [16, 25, 32, 43, 43, 47, 54, 54, 59, 61, 69, 69, 72, 73, 73, 74, 77, "…", 1073, 1078, 1081, 1108, 1142]}}, "density_of_states": {"bin_width_cm-1": 100, "percent_of_modes": [18, 26, 7, 18, 2, 6, 3, 1, 7, 7, 6, 1]}, "mean_frequency_cm-1": 382, "mean_frequency_by_element_cm-1": {"K": 111, "Sm": 148, "Mo": 286, "P": 646, "O": 458}, "debye_temperature_of_the_mean_frequency_K": 732, "widest_gap_cm-1": 143, "branch_groups": [{"branches": 72, "range_cm-1": [0, 219], "kinetic_energy_percent": {"O": 38, "K": 33, "Sm": 15, "Mo": 11}}, {"branches": 36, "range_cm-1": [236, 398], "kinetic_energy_percent": {"O": 86}}, {"branches": 8, "range_cm-1": [480, 546], "kinetic_energy_percent": {"O": 88, "P": 11}}, {"branches": 4, "range_cm-1": [557, 586], "kinetic_energy_percent": {"O": 77, "P": 23}}, {"branches": 4, "range_cm-1": [612, 645], "kinetic_energy_percent": {"O": 75, "P": 24}}, {"branches": 12, "range_cm-1": [788, 912], "kinetic_energy_percent": {"O": 80, "Mo": 20}}, {"branches": 4, "range_cm-1": [918, 923], "kinetic_energy_percent": {"O": 98}}, {"branches": 8, "range_cm-1": [955, 1034], "kinetic_energy_percent": {"O": 80, "P": 19}}, {"branches": 8, "range_cm-1": [1058, 1142], "kinetic_energy_percent": {"O": 57, "P": 43}}], "zero_point_energy_meV_per_atom": 71.0, "vibrational_free_energy_meV_per_atom": {"50 K": 71, "100 K": 68, "200 K": 54, "298 K": 34, "600 K": -65, "1000 K": -251}, "vibrational_entropy_J_per_K_mol_atoms": {"50 K": 2.8, "100 K": 8.1, "200 K": 17.0, "298 K": 23.8, "600 K": 38.3, "1000 K": 50.2}, "isochoric_heat_capacity_J_per_K_mol_atoms": {"50 K": 5.1, "100 K": 10.2, "200 K": 15.5, "298 K": 18.5, "600 K": 22.5, "1000 K": 23.9}, "isochoric_specific_heat_at_298_K_J_per_g_K": 0.496, "mean_on_site_force_constant_N_per_m": {"K": 34, "Sm": 249, "Mo": 978, "P": 1025, "O": 290}, "rms_displacement_along_one_axis_at_298_K_Å": null, "rms_displacement_along_one_axis_at_0_K_Å": null, "rms_displacement_by_axis_at_298_K_Å": null}, "structure": {"cell": {"a": 7.016, "b": 12.304, "c": 19.767}, "sites": [["K", "16f", 0.0324, 0.0788, 0.1556], ["Sm", "8d", 0.25, 0.325, 0], ["Mo", "8e", 0, 0.25, 0.3328], ["P", "8d", 0.25, 0.0705, 0], ["O", "16f", 0.0541, 0.1363, 0.7829], ["O", "16f", 0.0796, 0.1494, 0.0091], ["O", "16f", 0.2052, 0.2211, 0.3835], ["O", "16f", 0.2284, 0.0036, 0.5618]], "relaxed_in": "r²SCAN", "starting_structure": "a measured one from the Crystallography Open Database"}, "ground_state": {"method": "r²SCAN", "program": "our DFT code", "energy_above_hull_meV_per_atom": 0, "magnetic_order_without_4f_moments": "none"}, "notes_on_the_results": {"notes": ["The optical frequencies at Γ are without the shift of the longitudinal modes, which takes none above the highest.", "The zone's boundary is listed only where a wave doubles the cell. The softest mode there has 37% of its kinetic energy on Sm, 24% on O, 19% on K and 13% on Mo, and moves the atoms mostly along a.", "A mode at Γ or on the zone's boundary is too soft, beside the calculation's noise, to be sure of its frequency or that it's real, so the displacements are unsettled and may be far off, and the sums at 50 to 200 K are less sure than the rest."]}, "run_times": {"this_property": ["Our DFT code, r²SCAN single point, 182 runs: from 15 s (52 atoms, 24 k-points) to 3.8 min (104 atoms, 12 k-points) on 16 vCPUs, summing to 4.5 h.", "Our DFT code, r²SCAN DFPT permittivity and Born charges with their ground state (52 atoms, 16 k-points): 6.3 min on 16 vCPUs (AMD EPYC).", "phonopy, phonon spectrum and thermal properties from given force constants (52 atoms): 42 s on 4 vCPUs (Intel Xeon).", "phonopy, phonon density of states from given force constants (52 atoms): 6 s on 4 vCPUs (Intel Xeon).", "phonopy, phonon dispersion from given force constants (52 atoms): 3 s on 4 vCPUs (Intel Xeon).", "Together these used 74 vCPU-hours."]}}